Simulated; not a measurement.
{"series": "On GaF₃(01-12) with one added GaF₃ unit, SiL₄ hands one L to one Ga atom, and leaves with one of the surface's halogen atoms", "what_changes": "the ligand L", "about": "These values are gathered from the members' own records, and the series may have further members that aren't given here. A pair of members is compared in the methods that have both. The methods disagree on it if two put it in opposite orders, each by more than any stated margin, and it's otherwise too close to tell if one is within that margin. Signs are counted likewise. A percentage is null where the mean size is within the margin. Agreement between methods doesn't show that they're right.", "quantities": [{"quantity": "the adsorption energy, in eV", "methods_and_checks": ["A model of a step in thermal atomic layer etching. Materials and reagents are varied systematically, so this pair needn't be a known or workable etch. A star marks what is bound to the surface. Each gas is the one written molecule, though some would condense or form dimers, as those of Al and Ga do strongly. Plane-wave PAW DFT on slabs in the DFT code, with no zero-point terms. A learned potential proposed the structures, r²SCAN+rVV10 converged them, and any other method is a single point on those. This sort missed our check against the temperatures at which chlorosilanes begin to exchange Cl for F on fluoride powders, which tests only an order. Over 14 cases, the path's highest point over the free reagent in r²SCAN+rVV10 put 16 of 22 like pairs (73%) in the measured order, where the mark was 75% and chance gives 50%. No other reagent or sort of surface was tested. Si(CH₃)₄, which doesn't react, lay above SiCl₄ on 5 of the 5 fluorides that have both values, where the mark was 5 of 6. No single step's measured barrier was found. RPBE has no dispersion term, so can put a state that dispersion binds, as it does a large adsorbed molecule, far too high. The methods' agreement is therefore also counted without it. A search with twice the effort and another seed led DFT to a highest saddle or a product over 0.1 eV lower in 8 of 28 repeated cases (by up to 1.19 eV), and to another sort of outcome in 3. On bare oxides alone, it found a lower one in 4 of 7. "], "members": [{"member": "CH₃", "note": "F* + Si(CH₃)₄ → CH₃* + SiF(CH₃)₃. Its own record lists a doubt.", "r²SCAN+rVV10": -1.07, "HSE06-D3(BJ)": -0.94, "rev-vdW-DF2": -0.86, "RPBE": 0.15, "ωB97M-V": -0.96}, {"member": "Cl", "note": "F* + SiCl₄ → Cl* + SiFCl₃. Its own record lists a doubt.", "r²SCAN+rVV10": -0.71, "HSE06-D3(BJ)": -0.62, "rev-vdW-DF2": -0.52, "RPBE": 0.47, "ωB97M-V": -0.67}], "agreement": {"margin": 0.03, "all methods but RPBE": {"on_each_member's_sign": {"agree": 2, "disagree": 0}, "on_each_pair's_order": {"agree": 1, "disagree": 0}}, "all methods": {"on_each_member's_sign": {"agree": 0, "disagree": 2}, "on_each_pair's_order": {"agree": 1, "disagree": 0}}, "HSE06-D3(BJ) against r²SCAN+rVV10": {"on_each_member's_sign": {"agree": 2, "disagree": 0}, "on_each_pair's_order": {"agree": 1, "disagree": 0}, "mean_difference": 0.11, "mean_absolute_difference_as_percent_of_the_mean_size": 12.4, "mean_absolute_difference_in_changes_between_members_as_percent_of_their_mean_size": 11.1}, "rev-vdW-DF2 against r²SCAN+rVV10": {"on_each_member's_sign": {"agree": 2, "disagree": 0}, "on_each_pair's_order": {"agree": 1, "disagree": 0}, "mean_difference": 0.2, "mean_absolute_difference_as_percent_of_the_mean_size": 22.5, "mean_absolute_difference_in_changes_between_members_as_percent_of_their_mean_size": 5.6}, "ωB97M-V against r²SCAN+rVV10": {"on_each_member's_sign": {"agree": 2, "disagree": 0}, "on_each_pair's_order": {"agree": 1, "disagree": 0}, "mean_difference": 0.075, "mean_absolute_difference_as_percent_of_the_mean_size": 8.4, "mean_absolute_difference_in_changes_between_members_as_percent_of_their_mean_size": 19.4}, "RPBE against r²SCAN+rVV10": {"on_each_member's_sign": {"agree": 0, "disagree": 2}, "on_each_pair's_order": {"agree": 1, "disagree": 0}, "mean_difference": 1.2, "mean_absolute_difference_as_percent_of_the_mean_size": 134.8, "mean_absolute_difference_in_changes_between_members_as_percent_of_their_mean_size": 11.1}}}, {"quantity": "the reaction energy, in eV", "methods_and_checks": ["A model of a step in thermal atomic layer etching. Materials and reagents are varied systematically, so this pair needn't be a known or workable etch. A star marks what is bound to the surface. Each gas is the one written molecule, though some would condense or form dimers, as those of Al and Ga do strongly. Plane-wave PAW DFT on slabs in the DFT code, with no zero-point terms. A learned potential proposed the structures, r²SCAN+rVV10 converged them, and any other method is a single point on those. This sort missed our check against the temperatures at which chlorosilanes begin to exchange Cl for F on fluoride powders, which tests only an order. Over 14 cases, the path's highest point over the free reagent in r²SCAN+rVV10 put 16 of 22 like pairs (73%) in the measured order, where the mark was 75% and chance gives 50%. No other reagent or sort of surface was tested. Si(CH₃)₄, which doesn't react, lay above SiCl₄ on 5 of the 5 fluorides that have both values, where the mark was 5 of 6. No single step's measured barrier was found. RPBE has no dispersion term, so can put a state that dispersion binds, as it does a large adsorbed molecule, far too high. The methods' agreement is therefore also counted without it. A search with twice the effort and another seed led DFT to a highest saddle or a product over 0.1 eV lower in 8 of 28 repeated cases (by up to 1.19 eV), and to another sort of outcome in 3. On bare oxides alone, it found a lower one in 4 of 7. "], "members": [{"member": "CH₃", "note": "F* + Si(CH₃)₄ → CH₃* + SiF(CH₃)₃. The surface after is in the lowest form that was found with the ligand on that atom, and not the path's own. r²SCAN+rVV10 chose that product, and in RPBE the path's own is lower. Its own record lists a doubt.", "r²SCAN+rVV10": -1.14, "rev-vdW-DF2": -1.23, "RPBE": -1.21, "HSE06-D3(BJ)": -1.16, "ωB97M-V": -1.2}, {"member": "Cl", "note": "F* + SiCl₄ → Cl* + SiFCl₃. The surface after is in the lowest form that was found with the ligand on that atom, and not the path's own. Its own record lists a doubt.", "r²SCAN+rVV10": -0.85, "rev-vdW-DF2": -0.82, "RPBE": -0.79, "HSE06-D3(BJ)": -0.85, "ωB97M-V": -0.88}], "agreement": {"margin": 0.03, "all methods but RPBE": {"on_each_member's_sign": {"agree": 2, "disagree": 0}, "on_each_pair's_order": {"agree": 1, "disagree": 0}}, "all methods": {"on_each_member's_sign": {"agree": 2, "disagree": 0}, "on_each_pair's_order": {"agree": 1, "disagree": 0}}, "rev-vdW-DF2 against r²SCAN+rVV10": {"on_each_member's_sign": {"agree": 2, "disagree": 0}, "on_each_pair's_order": {"agree": 1, "disagree": 0}, "mean_difference": -0.03, "mean_absolute_difference_as_percent_of_the_mean_size": 6.0, "mean_absolute_difference_in_changes_between_members_as_percent_of_their_mean_size": 41.4}, "HSE06-D3(BJ) against r²SCAN+rVV10": {"on_each_member's_sign": {"agree": 2, "disagree": 0}, "on_each_pair's_order": {"agree": 1, "disagree": 0}, "mean_difference": -0.01, "mean_absolute_difference_as_percent_of_the_mean_size": 1.0, "mean_absolute_difference_in_changes_between_members_as_percent_of_their_mean_size": 6.9}, "ωB97M-V against r²SCAN+rVV10": {"on_each_member's_sign": {"agree": 2, "disagree": 0}, "on_each_pair's_order": {"agree": 1, "disagree": 0}, "mean_difference": -0.045, "mean_absolute_difference_as_percent_of_the_mean_size": 4.5, "mean_absolute_difference_in_changes_between_members_as_percent_of_their_mean_size": 10.3}, "RPBE against r²SCAN+rVV10": {"on_each_member's_sign": {"agree": 2, "disagree": 0}, "on_each_pair's_order": {"agree": 1, "disagree": 0}, "mean_difference": -0.005, "mean_absolute_difference_as_percent_of_the_mean_size": 6.5, "mean_absolute_difference_in_changes_between_members_as_percent_of_their_mean_size": 44.8}}}]}